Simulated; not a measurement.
{"material": "amorphous SiO₂/largely crystalline HfO₂ with an oxide layer of 75% La and 25% Tc", "family": "dipole layers between amorphous silica and largely crystalline hafnia", "design": {"dopant": "La", "codopant": "Tc", "share": 25}, "added_cations_1e14_per_cm2": {"La": 5.44, "Tc": 1.81}, "method": "Learned potentials made this structure. NEP89 quenched the two films, and PET-MAD relaxed them, and then, with every mass set to 25 u, melted the middle of the stack at 5000 K, held it at 3200 K for 4.5 ps, cooled it to 1400 K in 9 ps and then to 100 K, and relaxed it. r²SCAN at 500 eV (PAW, Γ point, dipole correction) then relaxed it for up to 12 steps, towards 0.12 eV/Å. Atoms tagged 0 stayed where the potentials put them, and those tagged 2 moved as one body. The undoped stacks' and crystalline oxides' values were calculated beforehand in the DFT code, with the same PAW files. A threshold shift is the vacuum step of a blank, which is the same stack with a layer of HfO₂, less this stack's. In trials with Tc alone, no chain of bonds joined the silica to the hafnia in 8 of 11 cells. The shift of such a cell is that of two separate faces with the oxide between them, and not of a bonded gate stack.", "check_against_measurements": "This method missed its check: for six elements, differences between mean shifts were 0.32 V off, where 0.25 was allowed and predicting no change gives 0.44. That supports a large change's direction, and not its size. The other quantities are unchecked. No measured shift was compared for Tc.", "limits": "There is no silicon channel, gate metal or fixed charge, and the layer was put at the interface by hand. The potentials have no explicit long-range electrostatics. PET-MAD's energies favour large dipoles more than r²SCAN's do, so it probably exaggerates differences between layers. The slab's free faces can set its gap. The melt's height is fixed by an assumed volume for each oxide, which the added thickness mostly repeats.", "note": "This is one small glass. Its step scatters from glass to glass by 0.6 to 1.2 V, depending on the layer, so only the mean of many is a prediction. A state's shares are as the DFT code divides it among the atoms, and another division would give other shares.", "zero_of_the_shifts": "The blank only adds HfO₂ to HfO₂, which should shift nothing, yet its vacuum step lies 0.26 ± 0.05 V from that of the stack with no layer, for an unknown cause. So the zero of these shifts is unsure by about that much, and those from the blank were mostly more negative than the measured ones.", "threshold_shift_of_all_cells_V": {"mean": -0.511, "standard_error": 0.071, "cells": 113, "mean_from_the_stack_with_no_layer": -0.247}, "r2SCAN": {"vacuum_step_hafnia_less_silica_eV": 0.018, "slab_gap_eV": 0.738, "highest_filled_state_shares": {"Si": 0.0, "O": 0.95, "Hf": 0.05, "Tc": 0.0, "La": 0.0}, "lowest_empty_state_shares": {"Si": 0.01, "O": 0.47, "Hf": 0.0, "Tc": 0.5, "La": 0.02}, "threshold_shift_V": -1.498, "largest_force_left_eV_per_angstrom": 0.254, "dopants": {"La": {"effective_coordination_number": 5.14, "oxygen_bond_angstrom": 2.413, "share_of_its_oxygens_on_Si": 0.28, "share_of_its_oxygens_on_Hf": 0.6}, "Tc": {"effective_coordination_number": 4.2, "oxygen_bond_angstrom": 1.737, "share_of_its_oxygens_on_Si": 0.33, "share_of_its_oxygens_on_Hf": 0.0}}, "Si_O_Si_bridges": 42, "oxygens_on_one_Si": 12, "O_O_bonds": 0}, "structure_from_the_learned_potentials": {"cell_angstrom": [10.5, 10.5, 30.0], "elements": "Si O Si O O O O O O Si O O Si O O O Si O O O Si O O O Si O O O O O Si O Si Si Si Si Si Si O O O O O Si Si O O O Si O O Si O Si Si O O Si O Si O O O O Si O O O O O Si O O Hf O O O O O O O O Hf Hf O Hf O O Hf O O O O O O O O O Hf Hf Hf Hf Hf Hf Hf O Hf O O O O O Hf Hf Hf Hf O O O Hf O O O Hf O O O Hf O O O O O Hf Hf O O O O Hf O Hf O O O O Tc O O La O O O O La O La Tc La O O O O La La O O O", "tags": "001010011000010001111111000001010000111000110110110101100110010001101110211221221112112121212112221212111221111211212211222211222212122112121221111111111111111111111111", "positions_angstrom": [[4.132, 8.754, 5.791], [2.688, 8.373, 5.09], [9.77, 3.071, 13.699], [7.721, 10.191, 6.153], [10.2, 4.51, 14.343], [3.812, 10.216, 6.399], [1.936, 1.716, 5.91], [3.779, 0.365, 10.565], [6.761, 5.074, 15.147], [5.612, 3.394, 6.503], [0.353, 2.418, 8.0], [10.269, 0.332, 6.506], [8.254, 7.881, 8.327], [9.702, 2.876, 10.173], [8.756, 3.938, 7.762], [3.432, 5.638, 8.21], [9.342, 2.672, 8.593], [4.06, 2.954, 10.043], [3.009, 6.222, 11.78], [6.596, 3.08, 10.748], [3.968, 7.457, 11.243], [5.658, 5.283, 9.797], [8.406, 3.162, 12.824], [1.328, 6.431, 9.797], [0.407, 1.832, 6.461], [3.043, 1.366, 8.179], [9.001, 9.326, 8.31], [4.945, 4.82, 6.08], [0.233, 7.231, 5.411], [1.593, 4.1, 10.803], [9.237, 6.753, 5.849], [3.526, 7.802, 9.726], [8.638, 3.799, 6.135], [2.546, 6.866, 8.834], [3.883, 5.871, 6.655], [1.753, 7.31, 5.937], [1.566, 5.65, 11.192], [7.064, 3.787, 12.173], [7.827, 9.17, 11.809], [9.83, 2.774, 5.634], [2.514, 5.866, 5.759], [5.71, 3.415, 8.107], [0.378, 2.563, 12.568], [3.822, 10.365, 12.096], [7.04, 8.724, 5.933], [7.363, 5.36, 11.749], [5.432, 0.118, 12.478], [8.46, 1.379, 8.115], [5.487, 3.66, 9.679], [6.271, 8.308, 13.97], [4.424, 7.41, 6.679], [4.197, 6.514, 17.412], [5.634, 8.903, 5.129], [6.658, 6.287, 10.608], [0.647, 2.801, 10.98], [9.16, 6.843, 7.472], [8.917, 5.226, 5.422], [3.131, 1.636, 9.766], [7.736, 7.15, 9.715], [3.354, 1.25, 6.611], [6.888, 8.104, 7.455], [6.199, 8.972, 17.422], [7.098, 3.296, 5.838], [4.581, 2.198, 6.099], [8.854, 0.055, 7.265], [7.741, 0.13, 14.104], [5.896, 3.532, 13.264], [1.863, 7.658, 7.556], [8.949, 7.026, 14.18], [5.576, 7.288, 11.331], [6.074, 3.641, 14.927], [8.114, 7.74, 5.187], [9.168, 1.632, 24.856], [10.453, 8.942, 17.445], [5.216, 1.43, 17.933], [6.359, 1.63, 24.906], [9.169, 5.135, 24.854], [8.166, 4.934, 21.041], [1.429, 3.381, 23.095], [3.924, 8.631, 24.857], [2.272, 2.236, 17.037], [1.061, 9.621, 15.878], [7.059, 8.798, 19.23], [10.463, 10.379, 24.483], [7.932, 1.679, 21.239], [3.944, 3.208, 17.528], [3.919, 1.637, 24.852], [0.294, 5.718, 12.184], [7.796, 1.632, 23.383], [5.699, 5.97, 17.805], [3.96, 6.88, 22.898], [7.916, 0.21, 19.076], [9.175, 8.633, 24.857], [0.935, 7.296, 17.925], [2.918, 0.114, 19.022], [3.916, 5.135, 24.858], [6.358, 5.13, 24.908], [3.954, 3.388, 22.897], [1.383, 1.618, 19.336], [5.213, 6.882, 24.483], [7.049, 5.05, 19.05], [2.548, 5.133, 23.381], [9.248, 3.124, 20.663], [9.139, 6.981, 20.715], [4.4, 9.916, 17.726], [6.679, 3.382, 23.094], [10.466, 6.882, 24.479], [8.795, 9.14, 16.396], [3.789, 7.849, 18.299], [7.12, 6.878, 19.883], [0.027, 3.121, 19.012], [9.205, 3.38, 22.9], [3.885, 3.408, 20.82], [6.488, 1.639, 19.622], [7.796, 5.132, 23.383], [3.848, 10.478, 20.856], [9.208, 10.38, 22.899], [1.109, 5.132, 24.905], [0.102, 8.477, 20.983], [9.524, 10.118, 20.618], [1.109, 1.631, 24.91], [6.365, 8.633, 24.909], [6.682, 10.381, 23.091], [5.208, 3.382, 24.481], [6.994, 2.438, 15.524], [7.947, 8.858, 21.252], [6.684, 6.883, 23.097], [5.216, 10.38, 24.481], [1.432, 10.382, 23.095], [3.959, 10.378, 22.9], [0.029, 5.77, 19.998], [9.209, 6.883, 22.897], [2.753, 3.142, 19.245], [2.551, 8.633, 23.383], [2.545, 1.632, 23.384], [3.204, 5.24, 17.677], [2.868, 5.08, 21.251], [1.435, 6.884, 23.089], [9.055, 8.335, 19.013], [10.459, 3.38, 24.483], [2.607, 1.64, 21.217], [7.8, 8.632, 23.384], [1.116, 8.63, 24.906], [2.875, 8.804, 21.283], [3.655, 8.722, 12.223], [2.857, 0.43, 13.2], [6.832, 9.647, 13.069], [3.721, 10.099, 15.931], [0.153, 0.048, 18.661], [8.262, 0.955, 16.451], [5.343, 3.747, 19.372], [8.435, 5.546, 17.706], [0.997, 6.409, 15.389], [5.465, 9.941, 19.799], [2.758, 8.295, 14.842], [0.014, 1.41, 20.874], [2.098, 7.044, 20.108], [0.006, 6.433, 13.921], [0.248, 5.093, 17.685], [4.338, 7.012, 15.877], [0.924, 7.803, 13.31], [9.911, 1.992, 14.91], [4.62, 3.491, 15.675], [1.781, 1.165, 15.112], [7.126, 7.016, 16.061], [1.632, 1.666, 10.392], [7.857, 3.094, 19.096], [5.134, 1.699, 21.052]]}, "structure_after_r2SCAN": {"cell_angstrom": [10.5, 10.5, 30.0], "elements": "Si O Si O O O O O O Si O O Si O O O Si O O O Si O O O Si O O O O O Si O Si Si Si Si Si Si O O O O O Si Si O O O Si O O Si O Si Si O O Si O Si O O O O Si O O O O O Si O O Hf O O O O O O O O Hf Hf O Hf O O Hf O O O O O O O O O Hf Hf Hf Hf Hf Hf Hf O Hf O O O O O Hf Hf Hf Hf O O O Hf O O O Hf O O O Hf O O O O O Hf Hf O O O O Hf O Hf O O O O Tc O O La O O O O La O La Tc La O O O O La La O O O", "tags": "001010011000010001111111000001010000111000110110110101100110010001101110211221221112112121212112221212111221111211212211222211222212122112121221111111111111111111111111", "positions_angstrom": [[4.132, 8.754, 5.791], [2.688, 8.373, 5.09], [9.628, 3.29, 13.648], [7.721, 10.191, 6.153], [10.157, 4.784, 14.059], [3.812, 10.216, 6.399], [1.936, 1.716, 5.91], [3.742, 0.504, 10.613], [6.627, 5.677, 15.024], [5.612, 3.394, 6.503], [0.353, 2.418, 8.0], [10.269, 0.332, 6.506], [8.254, 7.881, 8.327], [9.674, 2.93, 10.165], [8.756, 3.938, 7.762], [3.432, 5.638, 8.21], [9.342, 2.672, 8.593], [3.976, 3.086, 9.983], [2.951, 6.351, 11.777], [6.496, 3.192, 10.764], [3.913, 7.581, 11.252], [5.634, 5.375, 9.728], [8.266, 3.332, 12.793], [1.309, 6.369, 9.718], [0.407, 1.832, 6.461], [3.043, 1.366, 8.179], [9.001, 9.326, 8.31], [4.945, 4.82, 6.08], [0.233, 7.231, 5.411], [1.499, 4.192, 11.05], [9.237, 6.753, 5.849], [3.463, 7.863, 9.719], [8.638, 3.799, 6.135], [2.546, 6.866, 8.834], [3.883, 5.871, 6.655], [1.753, 7.31, 5.937], [1.515, 5.779, 11.199], [6.963, 4.001, 12.131], [7.584, 10.098, 11.239], [9.83, 2.774, 5.634], [2.514, 5.866, 5.759], [5.71, 3.415, 8.107], [0.222, 2.595, 12.593], [3.687, 10.497, 12.145], [7.04, 8.724, 5.933], [7.379, 5.511, 11.655], [5.23, 0.37, 12.693], [8.46, 1.379, 8.115], [5.431, 3.753, 9.653], [6.803, 8.663, 13.483], [4.424, 7.41, 6.679], [4.192, 7.367, 17.307], [5.634, 8.903, 5.129], [6.599, 6.398, 10.56], [0.581, 2.864, 11.028], [9.16, 6.843, 7.472], [8.917, 5.226, 5.422], [3.09, 1.73, 9.756], [7.716, 7.249, 9.724], [3.354, 1.25, 6.611], [6.888, 8.104, 7.455], [6.188, 9.956, 17.274], [7.098, 3.296, 5.838], [4.581, 2.198, 6.099], [8.854, 0.055, 7.265], [7.804, 0.691, 13.765], [5.739, 4.006, 13.174], [1.863, 7.658, 7.556], [9.068, 7.191, 14.426], [5.515, 7.379, 11.284], [5.914, 4.258, 14.819], [8.114, 7.74, 5.187], [9.107, 2.55, 24.763], [10.321, 9.76, 17.378], [5.149, 2.301, 17.839], [6.298, 2.548, 24.813], [9.108, 6.052, 24.761], [8.158, 5.843, 20.941], [1.368, 4.299, 23.002], [3.863, 9.549, 24.764], [2.142, 3.102, 16.927], [0.908, 10.486, 15.811], [6.972, 9.665, 19.143], [10.402, 11.297, 24.39], [7.87, 2.554, 21.137], [3.839, 4.029, 17.419], [3.858, 2.555, 24.759], [0.234, 6.196, 12.07], [7.735, 2.55, 23.29], [5.688, 6.888, 17.744], [3.899, 7.798, 22.804], [7.816, 1.089, 18.943], [9.114, 9.551, 24.764], [0.942, 8.161, 17.515], [2.859, 1.004, 18.936], [3.855, 6.053, 24.765], [6.297, 6.048, 24.814], [3.893, 4.306, 22.804], [1.31, 2.477, 19.27], [5.152, 7.799, 24.39], [7.011, 5.929, 18.994], [2.486, 6.05, 23.288], [9.196, 4.002, 20.619], [9.082, 7.903, 20.643], [4.332, 10.802, 17.659], [6.618, 4.3, 23.001], [10.405, 7.799, 24.386], [8.73, 9.692, 16.214], [3.735, 8.717, 18.147], [7.078, 7.764, 19.811], [0.009, 4.054, 19.02], [9.144, 4.298, 22.807], [3.821, 4.31, 20.721], [6.448, 2.567, 19.526], [7.735, 6.05, 23.29], [3.791, 11.383, 20.778], [9.147, 11.298, 22.806], [1.048, 6.05, 24.811], [0.042, 9.397, 20.891], [9.458, 11.025, 20.533], [1.048, 2.548, 24.817], [6.304, 9.551, 24.816], [6.621, 11.298, 22.998], [5.147, 4.3, 24.388], [6.792, 3.024, 15.391], [7.878, 9.77, 21.14], [6.623, 7.801, 23.003], [5.155, 11.298, 24.388], [1.371, 11.3, 23.002], [3.898, 11.296, 22.807], [0.002, 6.786, 19.829], [9.148, 7.801, 22.804], [2.716, 3.982, 19.135], [2.49, 9.551, 23.29], [2.484, 2.55, 23.291], [3.217, 6.086, 17.558], [2.796, 5.981, 21.127], [1.374, 7.801, 22.996], [8.987, 9.225, 18.919], [10.398, 4.298, 24.39], [2.546, 2.549, 21.126], [7.739, 9.55, 23.291], [1.054, 9.548, 24.813], [2.805, 9.716, 21.187], [3.624, 8.86, 12.207], [2.646, 0.519, 13.199], [6.89, 10.193, 12.76], [3.558, 10.891, 15.89], [0.079, 0.903, 18.592], [7.917, 1.438, 16.339], [5.309, 4.646, 19.286], [8.364, 6.382, 17.596], [1.189, 6.488, 15.233], [5.365, 10.749, 19.709], [2.473, 8.964, 15.058], [-0.047, 2.296, 20.804], [2.077, 7.957, 20.034], [0.092, 6.677, 13.898], [0.166, 5.914, 17.649], [4.368, 7.837, 15.76], [0.78, 8.196, 13.38], [9.758, 2.411, 14.979], [4.437, 4.189, 15.515], [1.791, 1.91, 15.024], [7.048, 7.692, 15.907], [1.592, 1.793, 10.38], [7.827, 3.996, 19.037], [5.074, 2.591, 20.926]]}, "run_times": ["melt and quench of 2 cells with the learned potential PET-MAD, 64 runs (168 atoms): 2,134 to 11,784 s each on 4 vCPUs (AMD EPYC, Intel Xeon).", "r²SCAN relaxation, 128 runs (168 atoms): 155 to 1,141 s each on 16 vCPUs (AMD EPYC, Intel Xeon).", "HSE06 single point, 4 runs (168 atoms): 984 to 2,833 s each on 16 vCPUs (AMD EPYC, Intel Xeon)."]}